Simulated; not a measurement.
{"formula": "SrCaSe2", "space_group": "P4/nmm", "property": "point defect", "of": {"defect": "Li on Sr's site"}, "method": {"name": "HSE06 supercell at one k-point, with the atoms held where r²SCAN+rVV10 left them after a search in PBEsol, and corrected for its size", "program": "VASP 6.6.1, with our DFT code for the band gap and the permittivities, and pydefect 0.10.1 for the correction", "known_error": "Only two deep acceptors' levels were checked, which were 0.06 and 0.13 eV deeper than measured; it binds localised holes less deeply than our study in r²SCAN, by up to 2 eV in the widest gaps."}, "notes": ["Charges from +1 to −1 were calculated, in a supercell of 48 atoms whose images lie 9.6 Å apart. There, at one mean-value k-point, away from Γ, VASP relaxed eleven defect structures with PBEsol, and then, with r²SCAN+rVV10, the best at each charge that the defect held. A relaxation stops, often at its first step in the second functional, once it is predicted to gain under 4 meV more in the first or 8 meV in the second, and that gain is counted. One that runs out of steps may have up to 50 meV left. The size correction (after Kumagai and Oba) uses a static permittivity of 10.7 to 11.3 by axis.", "Only the nearest neighbours are listed, so longer bonds may be left out.", "The remaining notes are on the crystal's structure and ground state.", "The gap in r²SCAN+rVV10 is typically 20 to 30% too narrow, by our tests."], "caution": "Some of these results are doubtful; see the notes after them.", "values": {"host_band_gap_eV": 2.99, "stable_charges": [0, -1], "further_charges_may_be_stable": true, "transition_levels": [{"charges": "0/-1", "above_valence_band_eV": null, "below_conduction_band_eV": null}]}, "structure": {"origin_choice": 2, "cell": {"a": 4.31, "c": 12.135}, "sites": [["Sr", "2c", 0.25, 0.25, 0.1284], ["Ca", "2c", 0.25, 0.25, 0.6216], ["Se", "2c", 0.25, 0.25, 0.3809], ["Se", "2c", 0.25, 0.25, 0.8688]], "relaxed_in": "r²SCAN+rVV10", "starting_structure": "a calculated one from the Open Quantum Materials Database"}, "ground_state": {"method": "r²SCAN+rVV10", "program": "our DFT code", "energy_above_hull_meV_per_atom": 20, "magnetic_order": "none"}, "notes_on_the_results": {"notes": ["VASP then ran HSE06 on three of the defect's structures and on the perfect cell, with the atoms held. Those are the states that were stable in r²SCAN or might become so, and the hybrid hasn't tested any other charge. The valence-band top is the perfect cell's highest level, moved by r²SCAN's step from its k-point to the true top, and the gap of 3.0 eV is HSE06's by our DFT code.", "As the Fermi level rises through the gap, the defect's charge goes from 0 to −1. (0/−1) isn't settled: at a charge of 0, the study in r²SCAN, with self-interaction taken out, traps its hole, and the hybrid binds it less than that study does, and by under 0.6 eV if at all, on a structure from that study. It isn't known whether the defect can turn positive.", "Counting from the valence-band top, the study from r²SCAN+rVV10's energies, in the same gap, has (0/−1) at 0.44 eV. That study's energy at a charge of 0 isn't plain r²SCAN's, whose self-interaction tends to spread a carrier. The trapped hole's energy is taken from its orbital, as calculated in the same structure without that carrier.", "At a charge of −1, it has 5 Se at 2.80 to 3.12 Å, where Sr had 6 Se at 3.05 to 3.15 Å (of which 1 Se is now 3.48 Å away), and lies 0.3 Å off the site.", "With self-interaction taken out, the study in r²SCAN traps a hole 0.44 eV from the valence-band top, at a charge of 0. Methods can differ by half an eV or more on such a carrier, even on one structure.", "These further numbers aren't settled. A state at a charge of 0 isn't counted, since a carrier is bound less than in r²SCAN with its self-interaction taken out. If it is counted, then by HSE06's own states, at 0 and −1, (0/−1) lies 0.08 eV above the valence-band top. At a charge of 0 another structure lies 0.01 eV lower, but there a carrier has a wide orbital, which in so small a cell gains too much by exchange with itself.", "No starting structure put a second hole into the first one's distortion, so a state with two may lie lower than any here, which would deepen its level or add one.", "HSE06 often makes so wide a gap too narrow, by a few tenths of an eV or, in the widest, by over 2 eV, so levels may lie further from one edge or both than is given, and one just inside the true gap may be missed.", "The remaining notes are on the crystal's structure and ground state.", "Another structure of this formula, one from Alexandria in space group R-3m, lies 10 meV per atom below the crystal."]}, "run_times": {"this_property": ["Our DFT code, r²SCAN single point, 2 runs (8 atoms): 6 s (50 k-points) and 8 s (243 k-points) on 4 vCPUs (AMD EPYC).", "Our DFT code, r²SCAN single point with band energies, 4 runs (8 atoms): from 6 s (50 k-points, bands at 5 k-points) to 13 s (50 k-points, bands at 40 k-points) on 4 vCPUs (AMD EPYC), summing to 35 s.", "Our DFT code, HSE06 single point with band energies (8 atoms, 50 k-points, bands at 2 k-points): 43 s on 16 vCPUs (AMD EPYC).", "Our DFT code, r²SCAN DFPT Γ-point phonons, permittivity and Born charges with their ground state (8 atoms, 100 k-points, further k-points of its own for the field's response): 31 s on 16 vCPUs (AMD EPYC).", "pydefect, finite-size charge corrections, 23 runs: 2 to 3 s each on 4 vCPUs, summing to 56 s.", "Its runs, timed or not, include those on the perfect crystal, and the semilocal search for the defect's structures."]}}